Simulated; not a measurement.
{"property": "capture of carriers at a defect's level", "host": "wurtzite BeO", "formula": "BeO", "space_group": "P6_3mc", "defect": "a vacancy of O", "symbol": "v_O", "level": "(-1/-2)", "series": ["Capture at the levels of v_O in wurtzite BeO", "Capture at the (-1/-2) level of v_O in wurtzite BeO, alone and with a neighbouring defect", "Capture at the (-1/-2) level of defects on a site of O in wurtzite BeO", "Capture at the (-1/-2) level of a vacancy on an anion's site, in several hosts"], "method": "Every value is calculated by DFT, and not measured, in our plane-wave PAW DFT code. Each is under its method's name: the screened hybrid HSE06; DD-r²SCAN, which is r²SCAN with a share of 1/ε∞ = 0.338 of unscreened exact exchange; the middle-range hybrid HISS; or plain r²SCAN, whose gap is too narrow. The cell has 224 sites, on r²SCAN's lattice, with one mean-value k-point and smooth cutoffs centred on 510 eV (HSE06 and HISS) and 540 eV (DD-r²SCAN and r²SCAN). Each charge's start came from a search of many sites, shapes and spins in r²SCAN and HSE06, on an earlier build. HSE06 relaxed those starts. To find two states that a downhill path joins, one charge's structure is then given the other charge and relaxed. Each method relaxed both states at those spins, and followed each along the line through the minima, with closed shells kept unpolarised. Lower electronic states were searched for at both minima's structures, and not at the other points. The points take a looser SCF tolerance than the default, which moved a test's energy by under 0.2 meV. Where the carrier leaves its orbital on the defect, the difference of the two curves is extended as a straight line. Levels have Kumagai and Oba's correction (Phys. Rev. B 89, 195205), and count from that method's own band edges. The ions beyond the cell are added, as a second vibration that a point charge displaces, to the relaxation energies, Huang–Rhys factors, light, barriers and cross-sections. Cross-sections follow Alkauskas, Yan and Van de Walle (Phys. Rev. B 90, 075202), on each method's anharmonic curves. All take HSE06's electron–phonon coupling with the bands within 26 meV of the edge, uncorrected for the cell's charge, and a point charge's Sommerfeld factor at HSE06's harmonic mean mass. That analysis is by our own code. There is no spin–orbit coupling, dispersion term, vibrational entropy or narrowing of the gap by vibrations.", "lab_check": {"result": "This kind missed most of the marks that were set before it was compared with measurements. Only its levels passed. The figures are HSE06's, mostly for Si, Ge and GaN, and no gate oxide or silicon nitride was checked.", "levels": "Passed in HSE06 and DD-r²SCAN, and missed in the other two. 55 of 57 were found, and missed by 0.13 eV on average (10% of the gap), and by up to 0.67. DD-r²SCAN's missed by 0.13, HISS's by 0.18 and r²SCAN's by 0.28. Differences within a host missed by 0.14 eV, which is 90% of their mean size, though those over 0.2 eV had the right sign in 93% of pairs. The only three in oxides (Ga₂O₃ and ZnO) were all about 0.4 eV too shallow (34 to 71% of their depth). HSE06's gaps of GaN and AlN are 8% too narrow, and the other hybrids' 5 to 16% too wide. Oxides' gaps may be further off.", "relaxation_energies": "Missed. 20 were too large by 0.17 eV on average (53% of the measured mean), as an offset and not a factor, and the other hybrids' were larger still. In GaN about 0.07 eV of that comes from how the measured ones are defined. Changes within a host were good to 28%, and those over 0.1 eV had the right sign in 96% of pairs. Ten phonon energies were 37% too low, largely as they leave out the ions beyond the cell.", "light": "Missed. All 16 energies were too low, by 0.45 eV on average (17%; DD-r²SCAN's missed by 12% and HISS's by 11%) and by up to 1.3 in ZnO, though changes over 0.2 eV within a host all had the right sign. Ten widths in GaN were within 11% on average, but their order was unreliable.", "cross_sections": "Missed badly. 30 of 44 got a value. The 16 that release under three times their relaxation energy were off by a median factor of 10, and by up to 10⁵. The other 14 were off by a median factor of about 6,000, and by up to 10¹⁰ or more, nearly all too low, as were all 7 at attractive centres.", "barriers": "Missed. The cross-sections' own had a value for only 11, which missed by 0.02 eV on average, or as much as their size. Of the 16 classical barriers on the curves, 8 were under 0.1 eV, and the rest were 0.12 to 2.3 eV. So a high barrier or a small cross-section here doesn't show that the real capture is slow."}, "known_error": "A random sample, of 69 levels of 25 defects, was repeated in HSE06 in a cell about twice as large, at one k-point. In gaps over 2 eV the levels moved by 0.3% of the gap on average, the relaxation energies by 1.5% of their mean and the barriers by 5% of theirs. In narrower gaps those were 1.3%, 7% and 27%, the last mostly in a few cases. Cross-sections typically moved under twofold, but at worst by over 10⁵ (in Ge). By the later, fuller set of those repeats, about one in nine distances between the minima, and one in seven Huang–Rhys factors, moved by 10% or more. Searching 26 crossings in all coordinates changed their barriers by about 20% of their mean, and lowered 5 by over 0.1 eV. In a small cell, VASP's HSE06 repeated 172 sums of the two relaxation energies to 0.3% of their mean in the wider gaps, and to 0.5% in the narrower. In one more it ended in another electronic state, and was 55% higher. A barrier that rests on an extended curve is rough. Searching 61 defects again, with three times the random moves, found a lower state at 7 of their 183 stable charges (4%).", "definitions": "Q is the mass-weighted distance along the straight line from the higher charge's minimum (x = 0) to the lower's (x = 1). A charge's relaxation energy is its energy at the other's structure above its own minimum. Its phonon energy is from the cell's curvature along Q about that minimum, and its Huang–Rhys factor counts the phonons in its relaxation. A barrier on the curves is the least classical energy at which the two states meet, with the carrier at its band's edge. Tunnelling or a crossing off the line can make a real activation energy far lower, and a repulsive centre's field adds to it. Marcus's is (released − λ)²/4λ, for the mean relaxation energy λ, where the two are within twofold. A capture is inverted if it releases more than the final charge's relaxation energy. Light's energies are vertical ones, between the level and that band's edge. They're given where they lie in the gap and both charges keep the carrier on the defect, and don't show that it glows. A width is at half height, for a Gaussian. It takes one vibration along the line for all those in the cell, and so is narrower than they would give wherever soft and stiff ones both take part. A cross-section is for direct capture by many phonons alone, into one final structure, and is the coefficient over √(3kT/m), with the density-of-states mass. It leaves out capture through excited or hydrogen-like states, other vibrations, Auger capture and light, so a real one can be far larger. The carrier is taken to be in its band, though many oxides trap holes by themselves. A host's atom between the sites, with an empty site beside it, has sometimes just swung aside by about 1 Å, with its bonds whole. A small v is a vacancy.", "notes_with_values_in_HSE06_unless_they_name_another_method": ["Some of these results are doubtful; see the notes after them."], "band_gap_eV": {"HSE06": 9.56, "DD-r²SCAN": 11.71, "HISS": 10.84, "r²SCAN": 8.56}, "level_above_valence_band_eV": {"HSE06": 8.22, "DD-r²SCAN": 9.63, "HISS": 9.03, "r²SCAN": 7.58}, "distance_between_the_minima_u½Å": {"HSE06": 3.35, "DD-r²SCAN": 3.48, "HISS": 3.47, "r²SCAN": 3.3}, "longest_move_of_an_atom_Å": {"HSE06": 0.58, "DD-r²SCAN": 0.58, "HISS": 0.58, "r²SCAN": 0.58}, "part_of_each_relaxation_energy_from_ions_beyond_the_cell_eV": 0.35, "states": [{"charge": -1, "net_spin_μB": 1, "structure_in_HSE06": "A 4-fold site of O is empty.", "relaxation_energy_eV": {"HSE06": 1.87, "DD-r²SCAN": 1.97, "HISS": 1.97, "r²SCAN": 1.88}, "phonon_energy_meV": {"HSE06": 56, "DD-r²SCAN": 58, "HISS": 58, "r²SCAN": 57}, "Huang_Rhys_factor": {"HSE06": 29.0, "DD-r²SCAN": 31.0, "HISS": 31.0, "r²SCAN": 29.0}}, {"charge": -2, "net_spin_μB": 0, "structure_in_HSE06": "A 4-fold site of O is empty. Of the host's other atoms, these have drawn together: Be–Be from 2.68 to 2.21 Å, Be–Be from 2.68 to 2.21 Å, Be–Be from 2.69 to 2.04 Å, Be–Be from 2.68 to 2.24 Å and Be–Be from 2.68 to 2.12 Å, and 1 more pairs. Of the host's other atoms, these have drawn apart: Be–O from 1.65 to 2.24 Å, Be–O from 1.65 to 2.24 Å and Be–O from 1.65 to 2.50 Å.", "relaxation_energy_eV": {"HSE06": 2.08, "DD-r²SCAN": 2.24, "HISS": 2.26, "r²SCAN": 1.99}, "phonon_energy_meV": {"HSE06": 57, "DD-r²SCAN": 58, "HISS": 58, "r²SCAN": 57}, "Huang_Rhys_factor": {"HSE06": 33.0, "DD-r²SCAN": 35.0, "HISS": 35.0, "r²SCAN": 31.0}}], "electron_capture": {"reaction": "v_O(-1) + e⁻ → v_O(-2)", "centre": "repulsive", "energy_released_eV": {"HSE06": 1.34, "DD-r²SCAN": 2.08, "HISS": 1.81, "r²SCAN": 0.98}, "barrier_on_the_curves_eV": {"DD-r²SCAN": 0.01, "HISS": 0.08}, "Marcus's_barrier_eV": {"HSE06": 0.05, "DD-r²SCAN": 0.0, "HISS": 0.01, "r²SCAN": 0.12}, "absorbed_light_that_frees_the_carrier_eV": {"HSE06": 3.21, "DD-r²SCAN": 4.06, "HISS": 3.78, "r²SCAN": 2.86}, "direct_multiphonon_cross_section_at_300_K_cm²": {"HSE06": 1.8e-20, "DD-r²SCAN": 3.3e-18, "HISS": 6.6e-19, "r²SCAN": 1.8e-22}, "its_range_among_the_hybrids_in_decades": 2.3, "in_HSE06": {"coupling_eV_per_u½Å": 0.019, "coupling_taken_at": "v_O(-2)", "Sommerfeld_factor_at_300_K": 0.00054, "coefficient_at_300_K_cm³_per_s": 2.8e-13, "cross_section_cm²": {"150 K": 3.7e-22, "450 K": 1.5e-19}, "its_activation_energy_near_300_K_eV": 0.14}}, "hole_capture": {"reaction": "v_O(-2) + h⁺ → v_O(-1)", "centre": "attractive", "energy_released_eV": {"HSE06": 8.22, "DD-r²SCAN": 9.63, "HISS": 9.03, "r²SCAN": 7.58}, "barrier_on_the_curves_eV": {"HSE06": "over 2.5", "DD-r²SCAN": "over 2.5", "HISS": "over 2.5", "r²SCAN": "over 2.5"}, "Marcus's_barrier_eV": {"HSE06": "over 2.5", "DD-r²SCAN": "over 2.5", "HISS": "over 2.5", "r²SCAN": "over 2.5"}, "emitted_light_eV": {"HSE06": 6.35, "DD-r²SCAN": 7.66, "HISS": 7.06, "r²SCAN": 5.7}, "its_width_at_0_K_eV": {"HSE06": 0.72, "DD-r²SCAN": 0.73, "HISS": 0.73, "r²SCAN": 0.72}, "doubts_on_the_cross_section": "In HSE06 the capture releases over three times its relaxation energy, where one vibration gives far too little, and other routes usually take over. An attractive centre often captures much faster through its hydrogen-like states.", "direct_multiphonon_cross_section_at_300_K_cm²": {"HSE06": "under 1e-24", "DD-r²SCAN": "under 1e-24", "HISS": "under 1e-24", "r²SCAN": "under 1e-24"}, "in_HSE06": {"coupling_eV_per_u½Å": 0.018, "coupling_taken_at": "v_O(-1)", "Sommerfeld_factor_at_300_K": 44.0}}, "agreement_between_methods": {"the_level_lies": {"in the gap's upper half": "HSE06, DD-r²SCAN, HISS and r²SCAN"}, "the_lower_barrier_on_the_curves_is": {"the electron's": "HSE06, DD-r²SCAN, HISS and r²SCAN"}, "the_electron's_capture_is": {"not inverted": "HSE06, DD-r²SCAN, HISS and r²SCAN"}, "the_hole's_capture_is": {"inverted": "HSE06, DD-r²SCAN, HISS and r²SCAN"}, "range_of_λ_among_the_hybrids_as_percent_of_its_mean": 7}, "atoms_in_HSE06": {"orbital_that_takes_the_carrier": "By Löwdin's projections at x = 0.4 and one k-point, which can make like atoms differ, it has 33% on Be4 (mostly s), 13% on Be3 (mostly p), 11% on Be5 (mostly p), 10% on Be2 (mostly p) and 8% on Be1 (mostly p), and 1% on the half of the atoms that is furthest from the defect.", "bonds_and_near_distances_that_change_most_Å_from_-1_to_-2": ["Be5–O3 1.711 → 2.498", "Be2–O2 1.687 → 2.244", "Be1–Be2 2.547 → 2.041", "Be1–O1 1.755 → 2.244", "Be1–Be5 2.706 → 2.237", "Be4–Be2 2.608 → 2.212", "Be4–Be3 2.614 → 2.848", "Be1–Be3 2.552 → 2.351"], "shortest_distances_between_a_vacancy's_neighbours_Å": ["Be–Be 2.55 → 2.04 (2.69 in the perfect crystal)", "Be–Be 2.41 → 2.21 (2.68 in the perfect crystal)", "Be–Be 2.28 → 2.35 (2.69 in the perfect crystal)", "Be–Be 2.61 → 2.21 (2.68 in the perfect crystal)", "Be–Be 2.55 → 2.35 (2.69 in the perfect crystal)", "Be–Be 2.61 → 2.85 (2.68 in the perfect crystal)"], "columns": "atom | place at x = 0, in Å from the defect's middle | move to x = 1, in Å | moments at x = 0 and 1, in μB", "nearest_atoms": ["Be1 | 1.26 0.73 0.40 | -0.24 -0.14 -0.23 | 0.09 0.00", "Be2 | -1.28 0.58 0.58 | 0.26 0.01 -0.41 | 0.14 0.00", "Be3 | -0.14 -1.40 0.58 | 0.14 -0.08 0.05 | 0.14 0.00", "Be4 | 0.07 0.04 -1.59 | -0.08 0.06 -0.14 | 0.12 0.00", "O1 | 1.33 0.77 2.15 | 0.05 0.04 0.23 | 0.00 0.00", "Be5 | -0.03 -0.01 2.66 | 0.02 0.07 -0.57 | 0.03 0.00", "O2 | -1.38 0.80 2.25 | 0.00 0.00 0.13 | 0.04 0.00", "O3 | 0.00 0.00 4.37 | 0.00 -0.01 0.21 | 0.00 0.00"]}, "curves_in_HSE06": {"columns": "x | Q in u½Å | the cell's energy in eV above its own minimum, of v_O(-1) | of v_O(-2). Brackets mark a point that the curve leaves out, as one charge's electrons are changing their state there or before it, and a dash one that wasn't obtained.", "points": ["-0.54 | -1.80 | 2.670 | 4.824", "-0.43 | -1.44 | 1.446 | 3.551", "-0.31 | -1.02 | 0.614 | 2.650", "-0.25 | -0.84 | 0.378 | 2.378", "0.00 | 0.00 | 0.000 | 1.729", "0.20 | 0.67 | 0.111 | 1.407", "0.40 | 1.34 | 0.309 | 0.996", "0.60 | 2.01 | 0.550 | 0.535", "0.80 | 2.68 | 0.918 | 0.156", "1.00 | 3.35 | 1.517 | 0.000", "1.20 | 4.01 | 2.424 | 0.186", "1.35 | 4.52 | 3.388 | 0.619", "1.51 | 5.07 | 4.730 | 1.413", "1.68 | 5.63 | 6.454 | 2.611"]}, "host_crystal": {"primitive_cell_Å": ["2.6907 0.0000 0.0000", "-1.3454 2.3303 0.0000", "0.0000 0.0000 4.3706"], "supercell_matrix": [[-3, -5, 1], [-5, -3, -1], [4, 1, -2]], "nearest_image_Å": 12.5, "means_over_directions_in_r²SCAN": {"optical_permittivity": 2.96, "static_permittivity": 6.98, "mean_longitudinal_optical_phonon_meV": 137}, "masses_of_one_band_and_valley_in_HSE06": {"electron": {"density_of_states": 0.57, "harmonic_mean": 0.57}, "hole": {"density_of_states": 1.5, "harmonic_mean": 0.88}}}, "notes_on_the_results": {"notes_with_values_in_HSE06_unless_they_name_another_method": ["v_O(-1) is never the lowest charge (a negative U), by at least 0.17 eV: 0 and -2 are equal at 8.39 eV from the valence band's edge.", "At the other charge's structure v_O(-2) has a lower electronic state than the one whose values are given: by 0.05 eV in DD-r²SCAN (net spin 0 μB)."]}, "run_times": ["HSE06 relaxation and search for lower electronic states in our DFT code, 3 runs (223 atoms): 18 to 48 s each on one H100.", "HSE06 in our DFT code: both charges' relaxations, the points of both curves, and the searches for lower electronic states (223 atoms): 172 s on one H100.", "HSE06 relaxation of the perfect supercell, and band edges in the primitive cell, in our DFT code (224 atoms): 22 s on one H100.", "HSE06 electron–phonon couplings with the band edges in our DFT code (223 atoms): 94 s on one H100.", "DD-r²SCAN in our DFT code: both charges' relaxations, the points of both curves, and the searches for lower electronic states (223 atoms): 274 s on one H100.", "DD-r²SCAN relaxation of the perfect supercell, and band edges in the primitive cell, in our DFT code (224 atoms): 14 s on one H100.", "HISS in our DFT code: both charges' relaxations, the points of both curves, and the searches for lower electronic states (223 atoms): 193 s on one H100.", "HISS relaxation of the perfect supercell, and band edges in the primitive cell, in our DFT code (224 atoms): 36 s on one H100.", "r²SCAN in our DFT code: both charges' relaxations, the points of both curves, and the searches for lower electronic states (223 atoms): 835 s on 32 vCPUs (AMD EPYC 9755).", "r²SCAN relaxation of the perfect supercell, and band edges in the primitive cell, in our DFT code (224 atoms): 10 s on 32 vCPUs (AMD EPYC)."]}